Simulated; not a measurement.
{"material": "amorphous Si₃N₄ on InAs", "family": "amorphous insulators on silicon, germanium and other cubic channels", "design": {"channel": "InAs", "host": "Si", "guest": null, "share": 0.1, "nitrogen": 1}, "what": "one periodic stack of amorphous Si₃N₄ and InAs(001), with two interfaces", "formula": "In48As40N124Si87", "method": "A stack is periodic, with two abrupt interfaces on InAs(001), and has no native oxide, interlayer, hydrogen or fixed charge. Both of the channel's faces end in In. The insulator has just enough extra anions to take the electrons of the faces' cut bonds. The insulator was melted and quenched between the faces by the learned potential PET-MAD, with every mass set to 25 u, under restraints that keep the channel whole, its back bonds free of anions, the anions apart and the film unpolarised. Then r²SCAN relaxed it for up to about eight steps at one k-point, with the channel's inner planes held, and lined up the two sides by the potentials at their atoms. The insulator's edges are medians over 4 cells of the glass alone, which PET-MAD quenched and r²SCAN relaxed. They are from PBE0 with 1/ε∞ of exact exchange, in one snapshot of PET-MAD's zero-point and 300 K vibrations. The channel's edges are HSE06's at r²SCAN's lattice, with the valence edge raised as spin–orbit coupling raises r²SCAN's. The code is our DFT code, but for the channel's lattice and spin–orbit shift and the glass's ε∞, which are VASP's.", "check_against_measurements": {"summary": "This method failed its check, against internal photoemission from one group on 12 channels and photoemission from seven groups on silicon. Between channels, a change in the insulator's conduction edge over the channel's valence edge was 0.68 eV off (root mean square), where 0.5 was allowed and predicting no change gives 0.70. A change of insulator was 0.69 eV off for electrons, against 0.64, and 0.87 for holes, against 0.92. Without silica, both were about twice as far off as predicting no change. Against internal photoemission, the conduction edges of insulators other than silica lay 0.5 eV too low on silicon, on average, and 0.5 eV too high on germanium. Barriers for holes were 0.7 eV too high on average, and Al₂O₃'s and HfO₂'s on silicon 0.9 to 2.3 eV too high. Nine of the alloy channels weren't compared, SiGe among them. The channel's gap, which the barrier for electrons subtracts, is unchecked, as are the density, the permittivity and the bonds.", "properties": {}}, "caveats": ["The potential feels no long-range field, and it sets where the ions near the interface end up, and so the interface's dipole. Melting eight pairs again in r²SCAN moved their mean barriers by up to 0.7 eV, and the standard errors leave that out.", "A stack has a gap if r²SCAN gives it over 0.3 eV at its one k-point. The others are averaged in, and the mean is unsound if they are the majority.", "By our own rule, a cell is partly crystallised if its cations' strongest Bragg peak is over half a perfect crystal's. Glassy ones have 0.15 to 0.4 of it, and some lie between.", "The hybrid's gaps of these glasses can miss those of real films by about 2 eV either way. Silica's is 9.9 eV against a measured 8.9 (Afanas'ev and Stesmans, 2000)."], "this_stack": {"electron_barrier_ev": 3.097, "hole_barrier_ev": 1.322, "r2scan_gap_at_one_k_point_ev": 0.563}, "mean_of_all_stacks": {"electron_barrier_ev": 3.179, "hole_barrier_ev": 1.24, "percent_with_a_gap": 50.0}, "partly_crystallised": false, "strongest_bragg_peak_of_the_cations": 0.138, "mean_atom_of_the_channel_faces": {"bonds_to_insulator_anions": 2.062, "bonds_to_insulator_cations": 0.812, "bonds_along_the_face": 0.0, "share_with_under_four_bonds": 0.125}, "largest_force_left_ev_angstrom": 0.088, "quench_ps": 13.8, "structure_from_learned_potential": {"lattice_angstrom": [[12.219, 0.0, 0.0], [0.0, 12.219, 0.0], [0.0, 0.0, 34.14]], "sites_fractional": [["In", 0.0354, 0.0113, 0.4188], ["In", 0.2233, 0.2482, 0.4694], ["In", 0.9712, 0.4651, 0.4416], ["In", 0.2762, 0.7638, 0.452], ["In", 0.5389, 0.0675, 0.4458], ["In", 0.7576, 0.2567, 0.4406], ["In", 0.429, 0.484, 0.4616], ["In", 0.7386, 0.7755, 0.4498], ["As", 0.1374, 0.3694, 0.4082], ["As", 0.3752, 0.1537, 0.4063], ["As", 0.1722, 0.8709, 0.3929], ["As", 0.3805, 0.6259, 0.4053], ["As", 0.6087, 0.391, 0.4114], ["As", 0.87, 0.127, 0.3896], ["As", 0.6136, 0.8891, 0.4045], ["As", 0.8708, 0.6355, 0.409], ["In", 0.0082, 0.2569, 0.3562], ["In", 0.2785, 0.0247, 0.3552], ["In", 0.0066, 0.7524, 0.3593], ["In", 0.2539, 0.5016, 0.359], ["In", 0.5049, 0.2599, 0.3593], ["In", 0.7436, 0.9934, 0.3543], ["In", 0.5033, 0.7512, 0.3581], ["In", 0.7433, 0.5032, 0.3614], ["As", 0.125, 0.125, 0.3132], ["As", 0.375, 0.375, 0.3132], ["As", 0.125, 0.625, 0.3132], ["As", 0.375, 0.875, 0.3132], ["As", 0.625, 0.125, 0.3132], ["As", 0.875, 0.375, 0.3132], ["As", 0.625, 0.625, 0.3132], ["As", 0.875, 0.875, 0.3132], ["In", 0.0, 0.0, 0.2684], ["In", 0.25, 0.25, 0.2684], ["In", 0.0, 0.5, 0.2684], ["In", 0.25, 0.75, 0.2684], ["In", 0.5, 0.0, 0.2684], ["In", 0.75, 0.25, 0.2684], ["In", 0.5, 0.5, 0.2684], ["In", 0.75, 0.75, 0.2684], ["As", 0.125, 0.375, 0.2237], ["As", 0.375, 0.125, 0.2237], ["As", 0.125, 0.875, 0.2237], ["As", 0.375, 0.625, 0.2237], ["As", 0.625, 0.375, 0.2237], ["As", 0.875, 0.125, 0.2237], ["As", 0.625, 0.875, 0.2237], ["As", 0.875, 0.625, 0.2237], ["In", 0.0, 0.25, 0.179], ["In", 0.25, 0.0, 0.179], ["In", 0.0, 0.75, 0.179], ["In", 0.25, 0.5, 0.179], ["In", 0.5, 0.25, 0.179], ["In", 0.75, 0.0, 0.179], ["In", 0.5, 0.75, 0.179], ["In", 0.75, 0.5, 0.179], ["As", 0.125, 0.125, 0.1342], ["As", 0.375, 0.375, 0.1342], ["As", 0.125, 0.625, 0.1342], ["As", 0.375, 0.875, 0.1342], ["As", 0.625, 0.125, 0.1342], ["As", 0.875, 0.375, 0.1342], ["As", 0.625, 0.625, 0.1342], ["As", 0.875, 0.875, 0.1342], ["In", 0.9928, 0.0046, 0.0887], ["In", 0.2393, 0.2587, 0.0919], ["In", 0.0032, 0.4929, 0.0912], ["In", 0.2491, 0.7526, 0.0905], ["In", 0.5012, 0.0004, 0.0889], ["In", 0.7479, 0.2557, 0.0882], ["In", 0.5004, 0.5074, 0.0879], ["In", 0.748, 0.7494, 0.0901], ["As", 0.1133, 0.3624, 0.0415], ["As", 0.3662, 0.139, 0.0486], ["As", 0.1362, 0.8932, 0.0464], ["As", 0.372, 0.6338, 0.043], ["As", 0.6493, 0.4042, 0.0424], ["As", 0.8642, 0.1253, 0.0413], ["As", 0.6281, 0.8769, 0.043], ["As", 0.8821, 0.6217, 0.0511], ["In", 0.9913, 0.2327, 0.9902], ["In", 0.2451, 0.0396, 0.9951], ["In", 0.029, 0.7424, 0.0084], ["In", 0.235, 0.5018, 0.0037], ["In", 0.5037, 0.2762, 0.016], ["In", 0.757, 0.9892, 0.9901], ["In", 0.4731, 0.7881, 0.9968], ["In", 0.8026, 0.5198, 0.9843], ["Si", 0.6443, 0.8277, 0.927], ["Si", 0.1103, 0.1708, 0.9005], ["N", 0.3719, 0.3813, 0.7459], ["Si", 0.9439, 0.2255, 0.4941], ["N", 0.069, 0.2376, 0.5193], ["N", 0.3164, 0.6093, 0.7144], ["Si", 0.0858, 0.6451, 0.7324], ["Si", 0.591, 0.9106, 0.6656], ["N", 0.9794, 0.9078, 0.7614], ["N", 0.2017, 0.6171, 0.5607], ["N", 0.9065, 0.0643, 0.8177], ["Si", 0.3687, 0.1242, 0.7937], ["N", 0.6464, 0.52, 0.6196], ["N", 0.016, 0.3522, 0.802], ["N", 0.4365, 0.7447, 0.8746], ["Si", 0.8461, 0.2315, 0.576], ["N", 0.3176, 0.0026, 0.812], ["Si", 0.625, 0.7679, 0.546], ["N", 0.4548, 0.1529, 0.6904], ["N", 0.3879, 0.95, 0.9624], ["Si", 0.2362, 0.6309, 0.9354], ["Si", 0.2476, 0.6345, 0.6695], ["Si", 0.5427, 0.5336, 0.8553], ["Si", 0.5493, 0.1122, 0.7246], ["Si", 0.6982, 0.3914, 0.8157], ["N", 0.6673, 0.4577, 0.8592], ["Si", 0.3315, 0.2045, 0.6719], ["N", 0.1833, 0.3903, 0.5699], ["N", 0.0174, 0.0556, 0.8925], ["Si", 0.1159, 0.4636, 0.8], ["Si", 0.173, 0.1095, 0.7392], ["Si", 0.9143, 0.0075, 0.5817], ["Si", 0.0134, 0.2785, 0.7596], ["Si", 0.5925, 0.4846, 0.6666], ["Si", 0.9837, 0.9775, 0.8485], ["Si", 0.0235, 0.8433, 0.6377], ["N", 0.2756, 0.7843, 0.8184], ["N", 0.722, 0.5119, 0.7848], ["Si", 0.5743, 0.9895, 0.7973], ["N", 0.8967, 0.8653, 0.8567], ["Si", 0.4202, 0.7573, 0.5508], ["Si", 0.2304, 0.9934, 0.8528], ["Si", 0.0078, 0.5747, 0.9484], ["N", 0.1291, 0.6216, 0.969], ["Si", 0.3451, 0.3659, 0.8375], ["Si", 0.287, 0.8789, 0.9357], ["Si", 0.6972, 0.0344, 0.6005], ["Si", 0.6888, 0.2347, 0.6426], ["N", 0.6443, 0.0424, 0.5522], ["Si", 0.7874, 0.5184, 0.8793], ["N", 0.0432, 0.1362, 0.7575], ["N", 0.1612, 0.8334, 0.5409], ["Si", 0.7293, 0.6449, 0.8082], ["Si", 0.3448, 0.8669, 0.6363], ["N", 0.1344, 0.3242, 0.7341], ["N", 0.1141, 0.1389, 0.9526], ["Si", 0.4029, 0.4985, 0.7176], ["N", 0.8825, 0.4108, 0.8766], ["N", 0.6387, 0.9097, 0.7645], ["N", 0.3021, 0.7751, 0.6734], ["N", 0.0477, 0.72, 0.828], ["Si", 0.349, 0.1156, 0.5186], ["N", 0.8213, 0.6302, 0.8487], ["N", 0.3673, 0.1601, 0.6266], ["Si", 0.7912, 0.1824, 0.7218], ["Si", 0.8867, 0.7976, 0.7497], ["Si", 0.7814, 0.901, 0.8829], ["Si", 0.1517, 0.2986, 0.6849], ["Si", 0.4804, 0.092, 0.6439], ["N", 0.68, 0.1319, 0.4718], ["Si", 0.3942, 0.4346, 0.9221], ["N", 0.516, 0.5112, 0.747], ["Si", 0.5508, 0.7843, 0.849], ["N", 0.825, 0.8977, 0.5745], ["N", 0.6247, 0.0117, 0.6992], ["N", 0.7865, 0.8282, 0.7142], ["N", 0.4536, 0.4786, 0.67], ["N", 0.3967, 0.4006, 0.5891], ["Si", 0.1739, 0.5155, 0.5931], ["Si", 0.4563, 0.6787, 0.918], ["Si", 0.5521, 0.8069, 0.7458], ["N", 0.0236, 0.8838, 0.4694], ["Si", 0.616, 0.6242, 0.5926], ["Si", 0.0553, 0.005, 0.9434], ["Si", 0.2055, 0.7484, 0.5785], ["N", 0.1037, 0.5486, 0.7639], ["N", 0.0498, 0.2931, 0.8884], ["Si", 0.9362, 0.3441, 0.9174], ["Si", 0.1235, 0.1067, 0.5304], ["N", 0.5768, 0.7933, 0.6933], ["N", 0.1879, 0.9765, 0.7264], ["Si", 0.7925, 0.8131, 0.6139], ["N", 0.2778, 0.8963, 0.886], ["Si", 0.0785, 0.8656, 0.7268], ["N", 0.6478, 0.8533, 0.8756], ["N", 0.4588, 0.0499, 0.4981], ["N", 0.2483, 0.9746, 0.6329], ["N", 0.3764, 0.045, 0.5628], ["N", 0.969, 0.3061, 0.5859], ["N", 0.9854, 0.6411, 0.9032], ["N", 0.2266, 0.1239, 0.8761], ["N", 0.5192, 0.8592, 0.5451], ["Si", 0.7276, 0.9541, 0.7285], ["Si", 0.3526, 0.1963, 0.8777], ["Si", 0.9541, 0.9888, 0.491], ["N", 0.8274, 0.0531, 0.7386], ["Si", 0.3104, 0.7518, 0.7249], ["N", 0.0083, 0.0133, 0.5388], ["Si", 0.6422, 0.5573, 0.7466], ["N", 0.4097, 0.8189, 0.7523], ["N", 0.1752, 0.7704, 0.7485], ["Si", 0.0283, 0.6467, 0.639], ["N", 0.9605, 0.7861, 0.5331], ["Si", 0.2544, 0.3202, 0.7621], ["N", 0.3321, 0.7355, 0.9433], ["N", 0.3382, 0.788, 0.592], ["Si", 0.2833, 0.0829, 0.5984], ["N", 0.3141, 0.4824, 0.5084], ["Si", 0.4995, 0.2258, 0.9393], ["Si", 0.5032, 0.0282, 0.9499], ["N", 0.8807, 0.2272, 0.9364], ["Si", 0.8552, 0.6898, 0.9255], ["N", 0.7912, 0.0513, 0.8842], ["N", 0.7636, 0.2578, 0.8172], ["N", 0.6484, 0.358, 0.6621], ["N", 0.6393, 0.6961, 0.7559], ["Si", 0.9809, 0.4028, 0.624], ["N", 0.2963, 0.5075, 0.9453], ["N", 0.6111, 0.1246, 0.6277], ["N", 0.3391, 0.261, 0.5186], ["N", 0.9117, 0.7509, 0.636], ["N", 0.4881, 0.0803, 0.77], ["Si", 0.0442, 0.8802, 0.5587], ["N", 0.548, 0.1446, 0.9745], ["Si", 0.3236, 0.3775, 0.5481], ["N", 0.4429, 0.4645, 0.8255], ["N", 0.209, 0.6652, 0.886], ["Si", 0.5048, 0.0005, 0.5415], ["N", 0.2747, 0.1797, 0.7627], ["Si", 0.8303, 0.8417, 0.5284], ["N", 0.8618, 0.426, 0.6493], ["Si", 0.8968, 0.3135, 0.6811], ["N", 0.5303, 0.6577, 0.5568], ["Si", 0.2988, 0.7652, 0.8675], ["N", 0.1473, 0.6687, 0.4825], ["Si", 0.9418, 0.0416, 0.7689], ["N", 0.4655, 0.3493, 0.9534], ["N", 0.8015, 0.208, 0.6723], ["N", 0.5589, 0.7315, 0.9452], ["N", 0.341, 0.3402, 0.8871], ["N", 0.6745, 0.5755, 0.6967], ["Si", 0.1001, 0.2794, 0.5667], ["N", 0.7681, 0.5769, 0.9241], ["N", 0.9641, 0.4381, 0.9544], ["N", 0.621, 0.9534, 0.9481], ["N", 0.0315, 0.3243, 0.6626], ["N", 0.5841, 0.3306, 0.7935], ["Si", 0.7371, 0.0839, 0.513], ["N", 0.7, 0.915, 0.6319], ["N", 0.9786, 0.1082, 0.4684], ["N", 0.0821, 0.5, 0.8475], ["N", 0.1943, 0.1509, 0.6867], ["N", 0.7888, 0.8169, 0.9256], ["N", 0.0188, 0.9404, 0.6034], ["N", 0.2794, 0.3352, 0.6662], ["N", 0.2233, 0.0813, 0.4977], ["N", 0.4993, 0.8844, 0.8187], ["Si", 0.4787, 0.4135, 0.7795], ["N", 0.4472, 0.1329, 0.9082], ["N", 0.351, 0.7161, 0.5097], ["Si", 0.1398, 0.8075, 0.8058], ["Si", 0.7851, 0.1199, 0.8369], ["N", 0.7004, 0.7297, 0.5897], ["N", 0.1124, 0.7466, 0.6168], ["N", 0.7409, 0.2991, 0.5985], ["N", 0.8942, 0.2847, 0.7308], ["N", 0.8963, 0.3347, 0.4687], ["N", 0.1602, 0.9185, 0.9535], ["N", 0.9168, 0.0039, 0.9554], ["Si", 0.073, 0.7795, 0.4994], ["N", 0.725, 0.7609, 0.5118], ["Si", 0.2525, 0.6128, 0.5142], ["N", 0.8285, 0.1018, 0.5986], ["Si", 0.7378, 0.4138, 0.6267], ["N", 0.819, 0.9611, 0.5002], ["Si", 0.8847, 0.0967, 0.9189], ["N", 0.6593, 0.1925, 0.7399], ["Si", 0.3712, 0.8746, 0.7986], ["Si", 0.0032, 0.3826, 0.8512], ["Si", 0.9059, 0.7372, 0.8328], ["N", 0.3862, 0.2235, 0.8293], ["N", 0.658, 0.0857, 0.8171], ["Si", 0.1746, 0.9995, 0.6759], ["N", 0.111, 0.9382, 0.8304], ["N", 0.9845, 0.7346, 0.7256], ["N", 0.2644, 0.5416, 0.6323], ["N", 0.4683, 0.9462, 0.6434], ["Si", 0.3571, 0.4329, 0.6343], ["N", 0.5976, 0.6571, 0.8335], ["N", 0.839, 0.1857, 0.5278], ["Si", 0.0814, 0.6287, 0.8662], ["N", 0.1683, 0.1494, 0.5773], ["N", 0.0622, 0.9104, 0.6781], ["Si", 0.69, 0.7192, 0.7073], ["N", 0.9138, 0.6654, 0.9703], ["N", 0.1094, 0.6269, 0.6814], ["N", 0.4728, 0.5427, 0.9009], ["N", 0.0396, 0.5258, 0.6119], ["N", 0.2347, 0.3823, 0.8065], ["Si", 0.6497, 0.2087, 0.7902], ["N", 0.8287, 0.7424, 0.7906]]}, "structure_after_r2scan": {"lattice_angstrom": [[12.219, 0.0, 0.0], [0.0, 12.219, 0.0], [0.0, 0.0, 34.14]], "sites_fractional": [["In", 0.0273, 0.0053, 0.4176], ["In", 0.214, 0.2372, 0.4689], ["In", 0.9655, 0.4588, 0.4441], ["In", 0.2687, 0.7553, 0.4523], ["In", 0.5305, 0.0624, 0.4451], ["In", 0.7524, 0.2474, 0.4399], ["In", 0.4208, 0.4688, 0.4606], ["In", 0.7402, 0.7782, 0.4492], ["As", 0.1324, 0.3656, 0.4092], ["As", 0.3708, 0.1555, 0.4062], ["As", 0.1716, 0.8695, 0.3939], ["As", 0.3771, 0.6197, 0.4058], ["As", 0.6071, 0.3867, 0.4114], ["As", 0.8672, 0.1249, 0.3874], ["As", 0.6086, 0.8854, 0.4041], ["As", 0.8698, 0.6313, 0.4095], ["In", 0.0075, 0.2561, 0.3563], ["In", 0.2771, 0.0234, 0.3558], ["In", 0.0055, 0.7503, 0.3603], ["In", 0.2504, 0.4984, 0.3596], ["In", 0.5035, 0.2584, 0.359], ["In", 0.7388, 0.9886, 0.3544], ["In", 0.4992, 0.7465, 0.3584], ["In", 0.7431, 0.5026, 0.3618], ["As", 0.125, 0.125, 0.3132], ["As", 0.375, 0.375, 0.3132], ["As", 0.125, 0.625, 0.3132], ["As", 0.375, 0.875, 0.3132], ["As", 0.625, 0.125, 0.3132], ["As", 0.875, 0.375, 0.3132], ["As", 0.625, 0.625, 0.3132], ["As", 0.875, 0.875, 0.3132], ["In", 0.0, 0.0, 0.2684], ["In", 0.25, 0.25, 0.2684], ["In", 0.0, 0.5, 0.2684], ["In", 0.25, 0.75, 0.2684], ["In", 0.5, 0.0, 0.2684], ["In", 0.75, 0.25, 0.2684], ["In", 0.5, 0.5, 0.2684], ["In", 0.75, 0.75, 0.2684], ["As", 0.125, 0.375, 0.2237], ["As", 0.375, 0.125, 0.2237], ["As", 0.125, 0.875, 0.2237], ["As", 0.375, 0.625, 0.2237], ["As", 0.625, 0.375, 0.2237], ["As", 0.875, 0.125, 0.2237], ["As", 0.625, 0.875, 0.2237], ["As", 0.875, 0.625, 0.2237], ["In", 0.0, 0.25, 0.179], ["In", 0.25, 0.0, 0.179], ["In", 0.0, 0.75, 0.179], ["In", 0.25, 0.5, 0.179], ["In", 0.5, 0.25, 0.179], ["In", 0.75, 0.0, 0.179], ["In", 0.5, 0.75, 0.179], ["In", 0.75, 0.5, 0.179], ["As", 0.125, 0.125, 0.1342], ["As", 0.375, 0.375, 0.1342], ["As", 0.125, 0.625, 0.1342], ["As", 0.375, 0.875, 0.1342], ["As", 0.625, 0.125, 0.1342], ["As", 0.875, 0.375, 0.1342], ["As", 0.625, 0.625, 0.1342], ["As", 0.875, 0.875, 0.1342], ["In", 0.9922, 0.0044, 0.0883], ["In", 0.2411, 0.2561, 0.0908], ["In", 0.0042, 0.4921, 0.0907], ["In", 0.249, 0.7513, 0.0897], ["In", 0.5012, 0.9993, 0.088], ["In", 0.7511, 0.2529, 0.0874], ["In", 0.5007, 0.5064, 0.0871], ["In", 0.7481, 0.749, 0.09], ["As", 0.1076, 0.3541, 0.0413], ["As", 0.361, 0.1301, 0.0469], ["As", 0.1272, 0.8838, 0.0453], ["As", 0.3672, 0.6274, 0.0419], ["As", 0.6484, 0.3991, 0.0404], ["As", 0.8589, 0.1169, 0.04], ["As", 0.6227, 0.8696, 0.0419], ["As", 0.8731, 0.6131, 0.0514], ["In", 0.9852, 0.2219, 0.9883], ["In", 0.2349, 0.0252, 0.9941], ["In", 0.0189, 0.7289, 0.0067], ["In", 0.2287, 0.4918, 0.0033], ["In", 0.5022, 0.2649, 0.0149], ["In", 0.7479, 0.9762, 0.988], ["In", 0.4648, 0.7806, 0.9951], ["In", 0.7917, 0.5046, 0.9829], ["Si", 0.6342, 0.8119, 0.9256], ["Si", 0.1004, 0.1544, 0.8993], ["N", 0.361, 0.3654, 0.7448], ["Si", 0.935, 0.2121, 0.4936], ["N", 0.0598, 0.2228, 0.5186], ["N", 0.3075, 0.5927, 0.7128], ["Si", 0.0773, 0.6274, 0.7315], ["Si", 0.5809, 0.8934, 0.6645], ["N", 0.9692, 0.8906, 0.7603], ["N", 0.1906, 0.6009, 0.5593], ["N", 0.8959, 0.0474, 0.8165], ["Si", 0.3581, 0.1071, 0.7924], ["N", 0.638, 0.5037, 0.6187], ["N", 0.0058, 0.3351, 0.801], ["N", 0.4262, 0.7292, 0.8736], ["Si", 0.837, 0.2158, 0.5752], ["N", 0.3071, 0.9865, 0.8112], ["Si", 0.6159, 0.7536, 0.5451], ["N", 0.4454, 0.1363, 0.6892], ["N", 0.3768, 0.9354, 0.962], ["Si", 0.2269, 0.6154, 0.9338], ["Si", 0.238, 0.6178, 0.6681], ["Si", 0.5322, 0.5174, 0.8539], ["Si", 0.5397, 0.095, 0.7233], ["Si", 0.6874, 0.3749, 0.8144], ["N", 0.6567, 0.4414, 0.8578], ["Si", 0.322, 0.1875, 0.6707], ["N", 0.1743, 0.3744, 0.5685], ["N", 0.0064, 0.04, 0.8917], ["Si", 0.1063, 0.4464, 0.799], ["Si", 0.1627, 0.0922, 0.7379], ["Si", 0.9046, 0.9914, 0.5807], ["Si", 0.0038, 0.2614, 0.7584], ["Si", 0.5825, 0.467, 0.6655], ["Si", 0.9732, 0.9612, 0.8473], ["Si", 0.0136, 0.8268, 0.6364], ["N", 0.2647, 0.7688, 0.8173], ["N", 0.7109, 0.4947, 0.7837], ["Si", 0.5633, 0.9731, 0.7961], ["N", 0.8864, 0.8487, 0.8554], ["Si", 0.4108, 0.7421, 0.5498], ["Si", 0.2198, 0.9765, 0.8516], ["Si", 0.9986, 0.5591, 0.9473], ["N", 0.12, 0.6065, 0.9681], ["Si", 0.3348, 0.3482, 0.8363], ["Si", 0.2749, 0.8628, 0.9348], ["Si", 0.6882, 0.0165, 0.5989], ["Si", 0.6785, 0.2171, 0.6411], ["N", 0.6344, 0.0278, 0.5505], ["Si", 0.776, 0.5022, 0.8779], ["N", 0.0333, 0.1189, 0.7566], ["N", 0.1513, 0.818, 0.5395], ["Si", 0.7181, 0.6289, 0.8066], ["Si", 0.3344, 0.8502, 0.635], ["N", 0.1239, 0.3059, 0.7329], ["N", 0.1055, 0.1227, 0.9516], ["Si", 0.393, 0.4811, 0.7163], ["N", 0.8727, 0.3956, 0.8759], ["N", 0.628, 0.8924, 0.7636], ["N", 0.2923, 0.7586, 0.672], ["N", 0.037, 0.7033, 0.8269], ["Si", 0.3392, 0.1006, 0.5172], ["N", 0.8107, 0.6132, 0.8473], ["N", 0.3565, 0.1419, 0.6257], ["Si", 0.7809, 0.1647, 0.7206], ["Si", 0.8768, 0.78, 0.7486], ["Si", 0.7716, 0.8843, 0.8813], ["Si", 0.1419, 0.2804, 0.6837], ["Si", 0.4706, 0.075, 0.6426], ["N", 0.6724, 0.1236, 0.471], ["Si", 0.385, 0.4194, 0.9208], ["N", 0.506, 0.4935, 0.7455], ["Si", 0.54, 0.7681, 0.8478], ["N", 0.8137, 0.8829, 0.5737], ["N", 0.6144, 0.994, 0.6983], ["N", 0.7762, 0.8101, 0.7134], ["N", 0.4435, 0.4614, 0.6687], ["N", 0.3876, 0.3847, 0.5879], ["Si", 0.1638, 0.4994, 0.5917], ["Si", 0.4456, 0.6631, 0.9169], ["Si", 0.5415, 0.7899, 0.7449], ["N", 0.0128, 0.8701, 0.4675], ["Si", 0.6076, 0.6062, 0.5909], ["Si", 0.0444, 0.9891, 0.9423], ["Si", 0.1957, 0.7322, 0.577], ["N", 0.0958, 0.5293, 0.7623], ["N", 0.0386, 0.2768, 0.8877], ["Si", 0.9252, 0.3281, 0.9164], ["Si", 0.1135, 0.0913, 0.5289], ["N", 0.567, 0.7765, 0.6927], ["N", 0.1776, 0.9589, 0.7254], ["Si", 0.7827, 0.7962, 0.6129], ["N", 0.2674, 0.8803, 0.8851], ["Si", 0.0679, 0.8472, 0.7257], ["N", 0.6383, 0.8361, 0.8743], ["N", 0.4498, 0.0362, 0.4967], ["N", 0.2382, 0.9576, 0.6318], ["N", 0.3661, 0.0289, 0.5612], ["N", 0.9599, 0.2898, 0.5851], ["N", 0.9764, 0.6258, 0.9022], ["N", 0.216, 0.1069, 0.8751], ["N", 0.5093, 0.8445, 0.544], ["Si", 0.7171, 0.9363, 0.7276], ["Si", 0.342, 0.1792, 0.8765], ["Si", 0.9441, 0.9746, 0.4897], ["N", 0.8167, 0.0357, 0.7377], ["Si", 0.3002, 0.7348, 0.7235], ["N", 0.9985, 0.9978, 0.5377], ["Si", 0.6322, 0.5399, 0.7453], ["N", 0.3993, 0.8011, 0.7514], ["N", 0.1656, 0.7523, 0.7474], ["Si", 0.0194, 0.6297, 0.6378], ["N", 0.9508, 0.7722, 0.5316], ["Si", 0.2439, 0.3029, 0.7608], ["N", 0.3213, 0.7204, 0.9422], ["N", 0.3284, 0.7714, 0.5909], ["Si", 0.2734, 0.0653, 0.5971], ["N", 0.3047, 0.4681, 0.5072], ["Si", 0.4865, 0.2105, 0.9387], ["Si", 0.4926, 0.0138, 0.9483], ["N", 0.8699, 0.2111, 0.9356], ["Si", 0.845, 0.6734, 0.9243], ["N", 0.7808, 0.0351, 0.883], ["N", 0.7523, 0.2414, 0.8166], ["N", 0.638, 0.3404, 0.6609], ["N", 0.629, 0.6784, 0.7552], ["Si", 0.9712, 0.386, 0.6232], ["N", 0.2874, 0.4922, 0.9446], ["N", 0.6014, 0.1069, 0.6264], ["N", 0.3303, 0.2464, 0.5174], ["N", 0.902, 0.7341, 0.6348], ["N", 0.4775, 0.0632, 0.7688], ["Si", 0.035, 0.8651, 0.5576], ["N", 0.5383, 0.1298, 0.9735], ["Si", 0.3146, 0.3625, 0.547], ["N", 0.4327, 0.4468, 0.8244], ["N", 0.1987, 0.6491, 0.8847], ["Si", 0.4954, 0.9857, 0.5399], ["N", 0.265, 0.1625, 0.7611], ["Si", 0.8204, 0.8273, 0.5276], ["N", 0.8521, 0.4083, 0.6486], ["Si", 0.8867, 0.2954, 0.68], ["N", 0.5207, 0.6437, 0.556], ["Si", 0.2887, 0.7493, 0.8663], ["N", 0.1378, 0.6555, 0.4809], ["Si", 0.9316, 0.0246, 0.7676], ["N", 0.4578, 0.3354, 0.9524], ["N", 0.791, 0.1906, 0.6712], ["N", 0.5482, 0.7168, 0.9443], ["N", 0.3326, 0.3232, 0.8863], ["N", 0.664, 0.5589, 0.6956], ["Si", 0.0911, 0.2633, 0.5659], ["N", 0.7572, 0.5607, 0.9227], ["N", 0.9535, 0.4217, 0.954], ["N", 0.6091, 0.9367, 0.9474], ["N", 0.0214, 0.3065, 0.6617], ["N", 0.5737, 0.3138, 0.7923], ["Si", 0.7275, 0.0711, 0.5117], ["N", 0.69, 0.8974, 0.631], ["N", 0.9679, 0.0948, 0.4678], ["N", 0.0713, 0.4834, 0.8463], ["N", 0.1842, 0.1333, 0.6854], ["N", 0.7791, 0.8009, 0.9245], ["N", 0.0087, 0.9245, 0.6024], ["N", 0.2694, 0.3179, 0.6651], ["N", 0.2136, 0.0672, 0.4961], ["N", 0.4879, 0.8689, 0.8178], ["Si", 0.4684, 0.3967, 0.7783], ["N", 0.4364, 0.1165, 0.9077], ["N", 0.3403, 0.7021, 0.5091], ["Si", 0.1289, 0.7911, 0.8049], ["Si", 0.7744, 0.1032, 0.8356], ["N", 0.6922, 0.7114, 0.5885], ["N", 0.1019, 0.73, 0.6152], ["N", 0.7314, 0.2829, 0.5974], ["N", 0.8843, 0.2667, 0.7297], ["N", 0.8899, 0.324, 0.4689], ["N", 0.1477, 0.9011, 0.9526], ["N", 0.9062, 0.9894, 0.9547], ["Si", 0.0625, 0.7659, 0.4977], ["N", 0.7152, 0.748, 0.5108], ["Si", 0.2423, 0.598, 0.5128], ["N", 0.8191, 0.0859, 0.5975], ["Si", 0.7279, 0.3966, 0.6258], ["N", 0.8085, 0.9468, 0.4989], ["Si", 0.8743, 0.081, 0.9175], ["N", 0.6493, 0.1754, 0.7387], ["Si", 0.3603, 0.8586, 0.7974], ["Si", 0.9926, 0.3663, 0.8501], ["Si", 0.8952, 0.7204, 0.8316], ["N", 0.3755, 0.2058, 0.8283], ["N", 0.6477, 0.069, 0.8158], ["Si", 0.1648, 0.9814, 0.6749], ["N", 0.1003, 0.9215, 0.8296], ["N", 0.9748, 0.7162, 0.7252], ["N", 0.2539, 0.5246, 0.631], ["N", 0.4579, 0.929, 0.6426], ["Si", 0.347, 0.4162, 0.633], ["N", 0.5869, 0.6408, 0.8325], ["N", 0.8297, 0.1715, 0.527], ["Si", 0.0714, 0.6125, 0.8647], ["N", 0.1593, 0.1332, 0.5758], ["N", 0.0531, 0.8919, 0.6771], ["Si", 0.68, 0.7019, 0.7063], ["N", 0.9032, 0.6482, 0.9692], ["N", 0.0997, 0.6113, 0.6803], ["N", 0.4622, 0.5271, 0.8995], ["N", 0.0294, 0.5089, 0.6108], ["N", 0.2244, 0.3639, 0.8055], ["Si", 0.6394, 0.1923, 0.789], ["N", 0.8181, 0.726, 0.7895]]}, "definitions": "The barrier for holes is the channel's valence edge less the insulator's, and that for electrons is the insulator's conduction edge less the channel's. By our own rule, the glass's valence edge passes over one filled level for every 20 anions, which in oxides usually puts it 0.2 to 0.7 eV under the highest, and with nitrogen can put it further. Its conduction edge passes over up to as many empty levels that are spread over fewer than ten atoms.", "run_times": ["r²SCAN and HSE06 on the channel's crystal in our DFT code (8 atoms): 52 s on 16 vCPUs (AMD EPYC).", "melt, quench and vibrations of the glass with PET-MAD, 6 runs (133 atoms): 1,193 to 2,616 s each on 4 vCPUs (AMD EPYC, Intel Xeon).", "r²SCAN relaxation of the glass in our DFT code, 4 runs (133 atoms): 79 to 290 s each on 16 vCPUs (AMD EPYC, Intel Xeon).", "levels of the glass in our DFT code, once with HSE06 and twice with dielectric-dependent PBE0, 4 runs (133 atoms): 159 to 554 s each on 16 vCPUs (AMD EPYC).", "r²SCAN relaxation of the glass in our DFT code, with no result, 2 runs: 426 to 489 s each on 16 vCPUs (AMD EPYC, Intel Xeon).", "melt and quench of the insulator on the channel with PET-MAD, 10 runs (299 atoms): 813 to 1,585 s each on 16 vCPUs (Intel Xeon).", "r²SCAN relaxation of the stack in our DFT code, 10 runs (299 atoms): 333 to 717 s each on 16 vCPUs (AMD EPYC, Intel Xeon)."]}